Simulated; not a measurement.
{"subject": "Diffusion of one Pt adatom at a close-packed step of Ni(100)", "series": ["Adatoms at a close-packed step of Ni(100), in which the adatom changes", "Pt adatoms at a close-packed step of metals' fcc (100) faces, in which the substrate's metal changes"], "substrate": "The cell has Ni₈₀ and one adatom, in 10.05 × 11.51 Å at 84°, and is 23.3 Å high. It was cut from the fcc crystal (a = 3.554 Å in RPBE), with close-packed rows along x, and its lowest 40 atoms are held. The slab is the vicinal (9 1 1) face, whose straight steps have no kinks and lie only four or five rows apart. In RPBE the slab's moments of over 0.3 μB are all parallel. The clean slab was relaxed in each semilocal method, also from one random shake, which found nothing lower by over 0.02 eV. No other reconstruction was tried, whatever the real face does.", "method": {"RPBE": "Plane-wave PAW in the DFT code, with a cutoff of 420 eV (the middle of a smooth one), 3 × 3 k-points centred on Γ, Gaussian smearing of 0.15 eV extrapolated to zero, and a dipole correction. Spin is collinear, with a free moment. Each site and saddle is converged to 0.03 eV/Å on DFT's own forces, and each saddle's DFT curvature along its path is negative or nearly zero, unless a doubt says otherwise. Forces had an SCF tolerance of 1e-6 eV an atom, which is looser than the default. Each energy had the default, and the program's search for lower electronic states. In a magnetic slab that search keeps the order of the slab's moments.", "r²SCAN+rVV10": "Converged in the same way at its own lattice constant (-2.5%), with a cutoff of 570 eV. RPBE's points didn't give its barriers, so it had a search of its own, from those paths.", "search": "The learned potential PET-OMat-S v1.0.0, corrected to this case's 245 RPBE points, proposed the structures. From 18 unlike places it found 4 sites and traced 4 paths between sites, and 1 exchange with one surface atom, of which DFT followed the lowest if it came within about 0.6 eV of the hops. Every energy here is DFT's, but which sites a saddle joins, and the stability of each point in other directions, rest on that corrected potential.", "left_out": "The energies have no zero-point or thermal part, and no spin–orbit coupling. The cell is neutral, and the surface has no defects but those named."}, "known_errors": ["Against 5 measured barriers along steps, r²SCAN+rVV10's median error is 35% (0.27 eV), and against 10 measured Ehrlich–Schwoebel barriers it is 0.15 eV (120% of their mean size), with 0.68 eV the worst. PBEsol's are 39% and 136%, and RPBE's 30% and 98%. Always guessing the median measured value would err by 18% and 0.05 eV (44%), so both miss our marks. It was noticed afterwards that one measured descent probably counts from a trap at the step's brink. Counted so, r²SCAN+rVV10's median error falls to 0.10 eV (85%), which still misses. Real steps have kinks, at which descent can be easier. On flat faces, mostly of metals, r²SCAN+rVV10's barriers have a median error of 26% against 87 measurements, which misses our mark of 20%.", "Against 26 measured adsorption energies of metal atoms, nearly all on metals, r²SCAN+rVV10's median error is 26% (0.53 eV; always guessing the measured median gives 15%), and it binds too strongly in 21. That misses our mark of 10%.", "A harder search from other starts, begun on another potential, was made for 7 random cases of this sort (1 slower one had not ended, and may do worse). It changed none of 27 barriers by over 0.03 eV, and 1 more had a value in only one of the searches. Rearranged structures are only met by chance, and it met one over 0.1 eV below the usual search's lowest in none of those cases.", "In 4 random cases at steps, one more layer with a finer k-mesh and more vacuum changed barriers by a mean of 0.02 eV (4% of their mean size) and at most 0.05 eV, and adsorption energies by a mean of 0.01 eV (1% or less of their mean size) and at most 0.01 eV. It changed one case's Ehrlich–Schwoebel barriers by more, from +0.09 to -0.06 eV by a hop, and from -0.07 to -0.16 by exchange. Wider terraces weren't tried. "], "meanings": "An adsorption energy is from the clean slab and the free atom, and is negative where the atom binds. The terrace's hop runs along the step, between the first and second rows behind the edge's own. A barrier for descending counts from the lowest site at the brink, or from the terrace's if the brink has none. An Ehrlich–Schwoebel barrier is the descent's saddle less that of the terrace's hop. In an exchange the adatom takes the place of an atom of the edge, and pushes it out to the step's foot. Exchange on the terrace and along the foot isn't covered, though on some (100) faces it is the terrace's easier move.", "doubts": ["Some of these results are doubtful; see the notes after them."], "energies_eV": {"barrier for hopping on the terrace": {"RPBE": 0.923, "r²SCAN+rVV10": 1.042}, "barrier for hopping along the step's foot": {"r²SCAN+rVV10": 0.523}, "barrier for descending by a hop": {"RPBE": 1.174, "r²SCAN+rVV10": 1.602}, "Ehrlich–Schwoebel barrier, by a hop": {"RPBE": 0.216, "r²SCAN+rVV10": 0.563}, "barrier for descending by exchange": {"RPBE": 0.855, "r²SCAN+rVV10": 0.882}, "Ehrlich–Schwoebel barrier, by exchange": {"RPBE": -0.103, "r²SCAN+rVV10": -0.157}, "energy at the step's foot, from the terrace": {"r²SCAN+rVV10": -0.416}, "adsorption energy at the step's foot": {"r²SCAN+rVV10": -6.249}}, "not_found": ["RPBE has no barrier for hopping along the step's foot, as it didn't converge on the starting site."], "rates_per_second": {"about": "At 25, 100, 250 and 400 °C, for crossing one copy of that saddle from the site that its barrier counts from, by transition-state theory with no tunnelling or recrossing. Every method takes RPBE's prefactors, which treat the adatom alone, on a held slab, as a quantum harmonic oscillator. The prefactors haven't been checked against measurements, and an error of 0.1 eV in a barrier changes a rate 49-fold at 25 °C and 5.6-fold at 400 °C.", "hopping on the terrace": {"prefactor": "2.3e12, 2.3e12, 2.3e12, 2.3e12 (from vibrations of 2.5, 2.5 and 3.8 THz at the site, and 2.6 and 4.0 THz across the saddle)", "RPBE": "5.7e-4, 7.8e-1, 2.9e3, 2.8e5", "r²SCAN+rVV10": "5.5e-6, 1.9e-2, 2.1e2, 3.6e4"}, "hopping along the step's foot": {"prefactor": "2.3e12, 2.3e12, 2.3e12, 2.3e12 (assumed to be that for hopping on the terrace, so these rates may be tenfold off or more)", "r²SCAN+rVV10": "3.3e3, 2.0e5, 2.1e7, 2.7e8"}, "descending by a hop": {"prefactor": "2.3e12, 2.3e12, 2.3e12, 2.3e12 (from vibrations of 2.4, 2.5 and 3.8 THz at the site, and 2.5 and 4.1 THz across the saddle)", "RPBE": "3.3e-8, 3.2e-4, 1.1e1, 3.7e3", "r²SCAN+rVV10": "1.9e-15, 5.3e-10, 8.4e-4, 2.3e0"}, "descending by exchange": {"prefactor": "2.3e12, 2.3e12, 2.3e12, 2.3e12 (assumed to be that for hopping on the terrace, so these rates may be tenfold off or more)", "RPBE": "8.0e-3, 6.4e0, 1.3e4, 9.0e5", "r²SCAN+rVV10": "2.8e-3, 2.8e0, 7.2e3, 5.6e5"}}, "sites_and_saddles_in_RPBE": {"terrace site": {"nearest_neighbours_A": "4 Ni at 2.48", "distance_beyond_the_edge's_row_A": -3.71, "height_over_the_edge's_row_A": 1.78, "most_displaced_atom_of_the_slab": "Ni, by 0.08 Å", "adatom's_Bader_charge_e": -0.46, "adatom's_Hirshfeld_moment_muB_along_the_top_layer's": 0.44, "change_in_the_work_function_eV": -0.06, "atoms_around_the_adatom_A": "Pt 0.00 0.00 0.00; Ni 1.29 1.52 -1.46; Ni -1.29 -1.02 -1.85; Ni -1.29 1.52 -1.46; Ni 1.29 -1.02 -1.85; Ni 0.00 0.51 -3.39"}, "saddle on the terrace": {"energy_over_the_terrace_site_eV": 0.923, "nearest_neighbours_A": "2 Ni at 2.35", "distance_beyond_the_edge's_row_A": -3.7, "height_over_the_edge's_row_A": 1.93, "most_displaced_atom_of_the_slab": "Ni, by 0.14 Å", "adatom's_Bader_charge_e": -0.42, "adatom's_Hirshfeld_moment_muB_along_the_top_layer's": 0.43, "change_in_the_work_function_eV": -0.03, "adatom's_rough_share_of_the_motion_along_the_path": 0.88, "atoms_around_the_adatom_A": "Pt 0.00 0.00 0.00; Ni 0.00 1.64 -1.68; Ni 0.00 -1.08 -2.09; Ni 2.49 1.49 -1.63; Ni -2.49 1.50 -1.63; Ni -2.49 -0.97 -2.00; Ni 2.49 -0.97 -2.00; Ni 1.26 0.53 -3.56; Ni -1.26 0.53 -3.56"}, "site at the brink": {"energy_over_the_terrace_site_eV": -0.035, "nearest_neighbours_A": "4 Ni at 2.48", "distance_beyond_the_edge's_row_A": -1.19, "height_over_the_edge's_row_A": 1.76, "most_displaced_atom_of_the_slab": "Ni, by 0.08 Å", "adatom's_Bader_charge_e": -0.48, "adatom's_Hirshfeld_moment_muB_along_the_top_layer's": 0.41, "change_in_the_work_function_eV": -0.04, "atoms_around_the_adatom_A": "Pt 0.00 0.00 0.00; Ni 1.29 1.47 -1.52; Ni -1.29 1.47 -1.52; Ni -1.30 -1.05 -1.84; Ni 1.30 -1.05 -1.84; Ni 0.00 0.49 -3.39"}, "saddle of the descent by a hop": {"energy_over_the_terrace_site_eV": 1.139, "nearest_neighbours_A": "1 Ni at 2.34, 1 Ni at 2.35", "distance_beyond_the_edge's_row_A": 0.77, "height_over_the_edge's_row_A": 1.84, "most_displaced_atom_of_the_slab": "Ni, by 0.10 Å", "adatom's_Bader_charge_e": -0.4, "adatom's_Hirshfeld_moment_muB_along_the_top_layer's": 0.54, "change_in_the_work_function_eV": 0.06, "adatom's_rough_share_of_the_motion_along_the_path": 0.97, "atoms_around_the_adatom_A": "Pt 0.00 0.00 0.00; Ni 1.34 -0.46 -1.87; Ni -1.34 -0.46 -1.87; Ni 0.00 1.10 -3.30; Ni -1.26 -2.92 -2.28; Ni 1.26 -2.92 -2.28; Ni 0.00 -1.41 -3.78"}, "saddle of the descent by exchange": {"energy_over_the_terrace_site_eV": 0.82, "nearest_neighbours_A": "1 Ni at 2.38, 1 Ni at 2.42, 1 Ni at 2.44, 1 Ni at 2.71", "distance_beyond_the_edge's_row_A": -0.74, "height_over_the_edge's_row_A": 1.3, "most_displaced_atom_of_the_slab": "Ni, by 1.32 Å, with its neighbours 1 Ni at 2.31, 1 Ni at 2.35, 1 Pt at 2.42, 1 Ni at 2.63 Å", "adatom's_Bader_charge_e": -0.5, "adatom's_Hirshfeld_moment_muB_along_the_top_layer's": 0.39, "change_in_the_work_function_eV": 0.03, "adatom's_rough_share_of_the_motion_along_the_path": 0.47, "atoms_around_the_adatom_A": "Pt 0.00 0.00 0.00; Ni -0.77 -1.66 -1.53; Ni -0.73 2.18 -0.74; Ni 1.91 1.03 -1.13; Ni 1.77 -1.47 -1.43; Ni 0.54 0.00 -2.95; Ni -3.04 0.98 -1.13; Ni -1.93 -0.01 -3.00; Ni 0.61 2.50 -2.64; Ni -3.23 -1.51 -1.51; Ni -1.95 2.50 -2.68"}, "saddle along the step's foot, whose barrier isn't given": {"energy_over_the_terrace_site_eV": 0.086, "nearest_neighbours_A": "1 Ni at 2.41, 1 Ni at 2.53, 1 Ni at 2.54, 1 Ni at 2.55", "distance_beyond_the_edge's_row_A": 2.25, "height_over_the_edge's_row_A": 0.41, "most_displaced_atom_of_the_slab": "Ni, by 0.19 Å", "adatom's_Bader_charge_e": -0.45, "adatom's_Hirshfeld_moment_muB_along_the_top_layer's": 0.39, "change_in_the_work_function_eV": 0.03, "adatom's_rough_share_of_the_motion_along_the_path": 0.82, "atoms_around_the_adatom_A": "Pt 0.00 0.00 0.00; Ni -0.04 -0.65 -2.32; Ni 1.22 -2.10 -0.71; Ni -0.04 1.84 -1.76; Ni -1.29 -2.08 -0.71; Ni 2.48 -0.57 -2.14; Ni -2.56 -0.57 -2.15; Ni 2.47 1.89 -1.82; Ni -2.55 1.88 -1.83; Ni 1.23 0.91 -3.74; Ni -0.04 -3.12 -2.60; Ni -1.30 0.91 -3.74"}}, "clean_surface": {"work_function_eV": {"RPBE": 4.63, "r²SCAN+rVV10": 4.88}, "largest_Hirshfeld_moment_of_an_atom_muB": {"RPBE": 0.78, "r²SCAN+rVV10": 0.92}}, "free_atom": {"moment_muB": {"RPBE": 2.0, "r²SCAN+rVV10": 2.0}}, "notes_on_the_results": {"doubts": ["The search in RPBE ended with a site or path that DFT hadn't converged and that might change a barrier."]}, "run_times": ["r²SCAN+rVV10 relaxation of a bulk metal in the DFT code (1 atoms): 9 s on 8 vCPUs (AMD EPYC).", "r²SCAN+rVV10 relaxation of a clean slab (80 atoms): 1,338 s on 16 vCPUs (Intel Xeon).", "RPBE relaxation of a bulk metal in the DFT code (1 atoms): 8 s on 8 vCPUs (AMD EPYC).", "RPBE relaxation of a clean slab, 2 runs (80 atoms): 109 to 387 s each on 16 vCPUs (Intel Xeon 6975P-C).", "search for sites and paths on the learned potential PET-OMat-S v1.0.0 (81 atoms): 330 s on 8 vCPUs (AMD EPYC).", "RPBE single points that steer the search in the DFT code, 11 runs (81 atoms): 11 to 18 s each on one H100.", "search for sites and paths on the learned potential PET-OMat-S v1.0.0, corrected to the DFT points so far, 7 runs (81 atoms): 194 to 1,250 s each on 8 vCPUs (AMD EPYC, Intel Xeon).", "RPBE points that settle a minimum, and its search for lower states, in the DFT code, 12 runs (81 atoms): 45 to 114 s each on one H100.", "RPBE points that settle a saddle, and its search for lower states, in the DFT code, 15 runs (81 atoms): 44 to 200 s each on one H100.", "search for sites and paths on the learned potential PET-OMat-S v1.0.0, corrected to the DFT points so far, 3 runs (81 atoms): 574 to 1,604 s each on 16 vCPUs (AMD EPYC, Intel Xeon).", "RPBE single point of a clean slab, with the search for lower states, in the DFT code (80 atoms): 491 s on 16 vCPUs (AMD EPYC 9755).", "RPBE states of a free atom in the DFT code (1 atoms): 24 s on 8 vCPUs (AMD EPYC).", "RPBE single points for the adatom's vibrations in the DFT code, 4 runs (81 atoms): 27 to 36 s each on one H100.", "r²SCAN+rVV10 single point of a clean slab, with the search for lower states, in the DFT code (80 atoms): 44 s on one H100.", "r²SCAN+rVV10 states of a free atom in the DFT code (1 atoms): 323 s on 8 vCPUs (AMD EPYC).", "r²SCAN+rVV10 points that settle a minimum, and its search for lower states, in the DFT code, 3 runs (81 atoms): 54 to 108 s each on one H100.", "r²SCAN+rVV10 points that settle a saddle, and its search for lower states, in the DFT code, 5 runs (81 atoms): 62 to 126 s each on one H100.", "search for sites and paths on the learned potential PET-MAD-S v1.6.0, corrected to the DFT points so far, 3 runs (81 atoms): 217 to 340 s each on 8 vCPUs (AMD EPYC, Intel Xeon).", "r²SCAN+rVV10 single points that steer the search in the DFT code, 2 runs (81 atoms): 21 to 25 s each on one H100."]}